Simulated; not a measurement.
{"formula": "Ta4Ru2N", "space_group": "Fd-3m", "property": "optical response and colour of a metal", "method": {"name": "r²SCAN", "program": "dft", "known_error": "In our tests on 21 metals, its reflectance near 633 nm missed the measured one by 4 percentage points in the median, but by 19 to 28 in copper, TiN and AuAl₂, and in an earlier test by 38 in VN."}, "notes": ["The spectrum is that of independent particles, without local fields or spin–orbit coupling. The free electrons' damping isn't calculated, but taken as 0.1 eV. The transitions between bands are smeared by 0.1 eV, and their lifetimes, which would smooth peaks and dips, are left out.", "A reflectance is a flat surface's at normal incidence, and the colour is that of its mirror reflection in daylight. They and ε are means over polarisations. The film is free-standing and has that mean ε, and the sunlight is AM1.5G. The sphere is far smaller than the wavelength, and a value for a range is a mean over photon energy. The dip is the lowest clear local minimum from 390 to 750 nm, and its place is only rough.", "The lowest plasmon is taken as the first energy at which ε₁ rises through zero with an ε₂ under 2, or under 5 if that zero is sharp. The strongest peak of energy loss can lie far higher. Over 8 eV ε₁ often grazes zero, so the plasmon can be many eV wide, and another zero could have counted. Its energy hasn't been tested against measurement."], "values": {"unscreened_plasma_energy_of_free_electrons_eV": 2.03, "lowest_plasmon_eV": 22.92, "interband_onset_eV": null, "reflectance_percent": {"450 nm": 49, "550 nm": 53, "633 nm": 56, "650 nm": 57}, "permittivity_at_633_nm": {"ε1": 0.83, "ε2": 24}, "dip_in_reflectance": {"wavelength_nm": 420, "reflectance_percent": 47}, "interband_ε2": {"0.5 eV": 109, "0.75 eV": 82, "1 eV": 57, "1.25 eV": 42, "1.5 eV": 32, "2 eV": 24, "3 eV": 18, "5 eV": 14}, "colour_CIELAB": {"L*": 78, "a*": 2, "b*": 5, "C*": 5}, "sunlight_absorbed_by_an_opaque_piece_percent": 40, "daylight_through_a_10_nm_film_percent": 21, "absorption_of_a_small_sphere_in_water_um2_per_um3": {"400 to 700 nm": 12, "700 to 1350 nm": 3.9}, "mean_interband_ε2_from_800_to_2500_nm": 61}, "structure": {"origin_choice": 2, "cell": {"a": 11.852}, "sites": [["Ta", "16c", 0, 0, 0], ["Ta", "48f", 0.441, 0.125, 0.125], ["Ru", "32e", 0.2161, 0.2161, 0.2161], ["N", "16d", 0.5, 0.5, 0.5]], "relaxed_in": "r²SCAN", "starting_structure": "a guess, made by putting other elements into another crystal's structure, and relaxing or resizing it with learned potentials"}, "ground_state": {"method": "r²SCAN", "program": "dft", "energy_above_hull_meV_per_atom": 40, "magnetic_order": "none"}, "notes_on_the_results": {"notes": ["The mean ε₁ first rises through zero at 0.10 eV, but with an ε₂ of 285 that is too damped to count as a plasmon. The lowest zero that is sharp, or has little loss, is the plasmon at 22.92 eV.", "The mean ε₂ of the transitions between bands is already over 1 at 0.3 eV, the lowest energy that is looked at, so no onset is given. A clear window, in which it stays under 1 just above the plasmon, is looked for only where the plasmon lies under 5 eV.", "The absorption of a small sphere of it in water has no strong, clear peak between 0.5 and 5 eV, but rises to 39 μm² per μm³ by 5 eV. The sphere's plasmon needs ε₁ near −3.5 and a small ε₂."]}, "run_times": {"this_property": ["r²SCAN single point with independent-particle optics (28 atoms, 6×6×6 k-mesh, 426 bands, k·p interpolation between the k-points): 2.2 min on 16 vCPUs (Intel Xeon)."]}}